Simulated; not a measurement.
{"formula": "Pb4Zr3TiO12", "space_group": "I4mm", "property": "Seebeck coefficient against doping and temperature", "of": {"carriers": "holes"}, "method": {"name": "Boltzmann equation at a constant relaxation time, on r²SCAN's bands with spin–orbit coupling", "program": "The DFT code and BoltzTraP2 26.3.1"}, "notes": ["BoltzTraP2 interpolated the bands from 75 k-points that symmetry leaves distinct, and misses further points near the edges by about 2 meV.", "Each mass is that of one parabolic band with as many holes and the same conductivity or Seebeck coefficient.", "The values without an axis are for grains of all orientations side by side.", "While one sign of carrier conducts, the coefficient depends on how the relaxation time changes with energy, and not on its length. The second set of values has scattering in proportion to the density of states, which in doped crystals missed measurements by more, nearly always falling short, and sometimes had the wrong sign.", "The highest power factor is sought among the dopings of 10¹⁷ to 10²¹ per cm³ that give the coefficient the carriers' own sign, and leave the Fermi level within 0.5 eV of the gap.", "Doping only moves the Fermi level in the static crystal's bands, which is crude at 10²¹ per cm³. Phonon drag and polarons are left out, and whether the crystal can be so doped or so heated isn't calculated.", "The remaining notes are on the crystal's structure and ground state.", "The gap in r²SCAN is typically 20 to 30% too narrow, by our tests.", "With spin–orbit coupling a gap in r²SCAN is usually too narrow, so it needn't be nearer the real one than the gap without."], "caution": "Some of these results are doubtful; see the notes after them.", "values": {"net_doping_per_cm3": [1e+18, 1e+19, 1e+20, 1e+21], "seebeck_coefficient_microvolt_per_K": {"300 K": [507, 310, 132, 33], "600 K": [596, 399, 209, 69], "900 K": [654, 456, 263, 108]}, "seebeck_coefficient_with_scattering_by_density_of_states_microvolt_per_K": {"300 K": [459, 263, 92, 5], "600 K": [542, 345, 157, 14], "900 K": [592, 394, 200, 33]}, "seebeck_coefficient_by_axis_microvolt_per_K": {"a": {"300 K": [508, 311, 132, 32], "600 K": [596, 398, 208, 66], "900 K": [652, 454, 260, 102]}, "c": {"300 K": [504, 308, 133, 36], "600 K": [598, 401, 212, 81], "900 K": [664, 466, 274, 130]}}, "conductivity_over_relaxation_time_1e18_per_ohm_m_s": {"300 K": [0.041, 0.41, 4.1, 31], "600 K": [0.039, 0.39, 3.8, 29], "900 K": [0.034, 0.34, 3.3, 26]}, "conductivity_over_relaxation_time_by_axis_1e18_per_ohm_m_s": {"a": {"300 K": [0.051, 0.51, 5.0, 37], "600 K": [0.047, 0.47, 4.6, 35], "900 K": [0.042, 0.42, 4.1, 31]}, "c": {"300 K": [0.023, 0.23, 2.2, 18], "600 K": [0.021, 0.21, 2.1, 17], "900 K": [0.019, 0.19, 1.9, 16]}}, "fermi_level_below_the_valence_band_top_eV": {"300 K": [-0.09, -0.03, 0.06, 0.28], "600 K": [-0.23, -0.11, 0.02, 0.27], "900 K": [-0.4, -0.22, -0.03, 0.23]}, "conductivity_mass_in_electron_masses": {"300 K": [0.68, 0.68, 0.69, 0.92], "600 K": [0.73, 0.73, 0.75, 0.98], "900 K": [0.82, 0.82, 0.84, 1.1]}, "seebeck_mass_in_electron_masses": {"300 K": [1.1, 1.1, 1.1, 1.1], "600 K": [1.1, 1.1, 1.1, 1.2], "900 K": [1.2, 1.2, 1.2, 1.3]}, "highest_power_factor_over_relaxation_time_1e10_W_per_m_K2_s": {"300 K": 7.1, "600 K": 18, "900 K": 31}, "doping_at_that_power_factor_per_cm3": {"300 K": 9e+19, "600 K": 2e+20, "900 K": 5e+20}, "seebeck_coefficient_at_that_power_factor_microvolt_per_K": {"300 K": 137, "600 K": 145, "900 K": 145}, "gap_of_these_bands_eV": 2.45}, "structure": {"cell": {"a": 8.148, "c": 8.56}, "sites": [["Pb", "8c", 0.2385, 0.2385, 0], ["Zr", "2a", 0, 0, 0.2901], ["Zr", "4b", 0, 0.5, 0.2836], ["Ti", "2a", 0, 0, 0.774], ["O", "2a", 0, 0, 0.0598], ["O", "2a", 0, 0, 0.57], ["O", "4b", 0, 0.5, 0.0535], ["O", "8d", 0.2405, 0, 0.8204], ["O", "8d", 0.2511, 0, 0.3276]], "relaxed_in": "r²SCAN", "starting_structure": "an ordered model of a disordered alloy, made by putting other elements into a structure from the Materials Project or the Crystallography Open Database and relaxing it with the learned potential PET-OMat"}, "ground_state": {"method": "r²SCAN", "program": "dft", "energy_above_hull_meV_per_atom": 40, "magnetic_order": "none"}, "notes_on_the_results": {"notes": ["The bands have a gap of 2.45 eV, against a gap of 2.71 eV without spin–orbit coupling.", "Within 0.3 eV of their top, the valence bands have maxima at the zone-boundary point k = (0, 0, 1) (one valley, shared by 2 bands). Here k is in the reciprocal axes of the conventional cell. Valleys with a barrier of under 15 meV between them count as one.", "The remaining notes are on the crystal's structure and ground state.", "Another structure of this formula, one from the Materials Project in space group Pm, lies 9 meV per atom below the crystal."], "on_the_method": {"known_error": "In our only tests with gaps over 1 eV in r²SCAN, on three oxides and TiCoSb, whose gaps reach 2.2 eV, it fell short of all 14 measured coefficients, typically by a third."}}, "run_times": {"this_property": ["r²SCAN+SOC single point with band energies, 3 runs (20 atoms, 32 k-points): from 37 s (bands at 27 k-points) to 41 s (bands at 43 k-points) on 16 vCPUs (AMD EPYC), summing to 2.0 min.", "BoltzTraP2, band interpolation and Boltzmann transport (20 atoms, 24 bands, 75 irreducible k-points): 8 s on 4 vCPUs (AMD EPYC).", "BoltzTraP2, band interpolation and search for valleys (20 atoms, 24 bands, 75 irreducible k-points): 3 s on 4 vCPUs (AMD EPYC).", "Together these used 32 vCPU-minutes."]}}